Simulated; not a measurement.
{"formula": "Hg2WBr8", "space_group": "P-1", "property": "Bader charges", "method": {"name": "r²SCAN+rVV10, with Bader's analysis of the density", "program": "our DFT code", "known_error": "In our tests on over 100 crystals, our DFT code's and VASP's mean charges of an element differed by 0.01 e in the median, and by about 0.3 e at most, in perchlorates, where our DFT code's match a calculation with all the electrons."}, "notes": ["A Bader charge is not an oxidation state: in a salt it's usually smaller, and in an alloy it also counts how the atoms share the space.", "Our own script averages the atoms' charges, and gives any maximum of the density on a bond between two like atoms of a non-metal or metalloid to those atoms.", "The values leave out spin–orbit coupling."], "caution": "The crystal's structure or ground state is in some doubt; see the notes after the results.", "values": {"mean_charges_e": {"Hg": 0.64, "W": 1.8, "Br": -0.38}, "mean_basin_volumes_Å3": {"Hg": 25.9, "W": 13.8, "Br": 33.0}}, "structure": {"cell": {"a": 6.88, "b": 6.765, "c": 8.152, "alpha": 91.11, "beta": 80.93, "gamma": 62.26}, "sites": [["Hg", "2i", 0.2982, 0.6285, 0.3505], ["W", "1a", 0, 0, 0], ["Br", "2i", 0.0988, 0.0645, 0.275], ["Br", "2i", 0.1933, 0.5885, 0.0415], ["Br", "2i", 0.3184, 0.3499, 0.5689], ["Br", "2i", 0.3528, 0.9616, 0.8522]], "relaxed_in": "r²SCAN+rVV10", "starting_structure": "a calculated one from the Alexandria database"}, "ground_state": {"method": "r²SCAN+rVV10", "program": "our DFT code", "energy_above_hull_meV_per_atom": 65, "magnetic_order": "none"}, "notes_on_the_results": {"notes": ["The remaining notes are on the crystal's structure and ground state.", "Started from a learned potential's guess instead, DFT relaxes the crystal into another form, with space group C2/m and 30.43 Å³ per atom, which is 36 meV per atom lower, and which the energy above the hull doesn't count.", "At its size, the gap in r²SCAN+rVV10 is typically 20 to 40% too narrow, by our tests, and can be under half the real one."]}, "run_times": {"this_property": ["Our DFT code, r²SCAN+rVV10 single point with Bader charges (11 atoms, 120 k-points): 28 s on 16 vCPUs (Intel Xeon)."]}}